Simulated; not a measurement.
{"material": "amorphous B₃₈C₃₁N₂₀H₁₁ at 3.148 g/cm³", "nominal_atomic_percent": {"B": 38.0, "C": 31.0, "H": 11.0, "N": 20.0}, "how_its_cells_were_made": "Learned potentials (NEPs) cooled 6 melts of about 109 atoms (starting temperature 4000 K) at 35 to 140 K/ps, at the stated density. Of several coolings of each, the amorphous one of lowest energy was annealed by the learned potential PET-MAD. The amorphous ones were 6 from NEP89. VASP, in r²SCAN+rVV10 without spin, then relaxed each glass's atoms at 0 K. Springs hindered gas molecules from forming while it was hot. The density is an input. So fast a quench leaves far more dangling bonds than a real film has, and the composition may really crystallise or unmix.", "cell": "Number 6 of 6. One cell's values scatter about the glass's.", "atoms_in_the_cell": {"B": 42, "C": 34, "H": 12, "N": 22}, "structure": {"method": "A learned potential's quench, last relaxed in r²SCAN+rVV10 by our DFT code.", "cubic_cell_side_angstrom": 8.545, "positions_angstrom": {"B": [[2.55, 3.67, 5.85], [8.16, 6.66, 0.75], [2.38, 4.33, 3.5], [8.25, 5.85, 5.16], [5.79, 3.81, 2.38], [4.24, 6.79, 3.16], [3.61, 5.29, 1.67], [0.48, 0.01, 8.04], [5.72, 7.65, 1.0], [4.86, 0.53, 7.78], [4.05, 1.17, 5.41], [3.21, 7.44, 5.58], [4.41, 5.25, 6.04], [0.69, 3.6, 5.19], [3.17, 2.88, 1.88], [0.33, 3.98, 7.34], [4.84, 2.45, 6.62], [4.88, 1.97, 0.64], [0.38, 1.66, 6.51], [4.08, 2.94, 4.13], [2.41, 6.18, 0.91], [6.68, 6.18, 2.77], [5.54, 6.95, 5.13], [4.07, 7.05, 7.8], [1.18, 1.05, 2.44], [3.4, 0.17, 1.32], [3.24, 3.52, 7.95], [1.38, 4.67, 1.14], [0.31, 3.37, 2.74], [2.58, 0.7, 7.27], [6.65, 0.24, 7.27], [7.27, 0.19, 2.32], [0.64, 5.9, 2.81], [5.91, 0.63, 5.09], [7.16, 1.35, 0.09], [6.68, 4.03, 5.91], [2.2, 8.04, 3.66], [2.2, 2.26, 0.54], [5.05, 5.23, 0.83], [8.16, 1.39, 4.26], [4.63, 5.05, 4.28], [6.36, 6.01, 7.73]], "C": [[7.98, 1.05, 7.49], [3.82, 2.72, 5.57], [6.43, 5.03, 1.74], [5.41, 4.14, 8.17], [2.75, 3.95, 0.83], [1.85, 0.68, 4.7], [6.62, 1.73, 4.22], [6.75, 3.71, 8.46], [5.92, 2.44, 1.76], [4.59, 7.9, 2.02], [2.86, 2.85, 3.32], [0.17, 4.21, 0.34], [6.15, 1.31, 2.76], [7.45, 7.06, 5.74], [1.79, 1.9, 3.7], [8.45, 2.97, 1.22], [4.99, 0.42, 2.92], [0.54, 0.72, 5.36], [8.14, 4.43, 5.99], [7.35, 4.99, 0.47], [4.4, 0.34, 4.12], [5.9, 0.52, 0.24], [7.15, 7.24, 7.14], [6.77, 7.9, 4.92], [6.4, 3.2, 4.56], [5.27, 3.75, 3.79], [2.25, 5.73, 7.08], [1.24, 2.92, 6.72], [0.95, 2.02, 1.31], [7.1, 7.37, 1.7], [2.28, 2.2, 7.57], [5.41, 1.05, 6.46], [1.3, 5.99, 5.01], [7.06, 2.61, 0.86]], "H": [[1.53, 8.43, 7.35], [0.49, 6.58, 7.4], [2.44, 6.17, 3.44], [1.29, 5.29, 7.34], [0.86, 0.18, 0.58], [0.2, 8.11, 3.43], [1.59, 7.76, 1.71], [7.18, 3.34, 7.53], [6.99, 7.76, 3.89], [7.66, 4.75, 3.54], [0.3, 8.26, 5.64], [7.29, 3.6, 4.06]], "N": [[3.16, 4.62, 6.81], [0.48, 2.64, 4.01], [1.17, 4.49, 2.61], [8.4, 7.19, 7.9], [2.87, 0.39, 5.84], [2.76, 6.43, 8.13], [0.94, 6.3, 1.35], [3.52, 1.66, 1.17], [1.5, 6.67, 3.75], [5.49, 6.3, 3.84], [2.14, 8.48, 2.18], [5.71, 4.84, 6.83], [4.64, 2.98, 8.0], [8.47, 0.47, 3.06], [4.45, 6.85, 6.22], [5.26, 6.55, 0.04], [3.59, 8.52, 8.15], [3.5, 5.34, 3.19], [3.55, 7.69, 4.13], [7.89, 5.74, 3.61], [2.06, 6.6, 5.98], [1.8, 4.54, 4.83]]}}, "density": {"method": "It's an input.", "g_per_cm3": 3.15}, "pressure": {"method": "The static pressure at that density, in r²SCAN+rVV10 by our DFT code.", "known_error": "It was within 1.5 GPa of VASP's in 19 films. It depends on the quench, and isn't a prediction of a deposited film's stress.", "caution": "Some of these results are doubtful; see the notes after them.", "gpa": 39.1, "notes_on_the_results": {"caution": ["At this density the quenched network is strongly compressed, so the values below aren't those of a film that is free of stress."]}}, "thermal_conductivity": {"method": "Calculated by the harmonic theory of Allen and Feldman, in r²SCAN+rVV10 without spin, by our plane-wave PAW DFT code. That relaxed the cell's atoms again at its volume, to 0.003 eV/Å, and found its force constants by perturbation theory, at 500 eV and the k-point (¼, ¼, ¼). They were interpolated to 4×4×4 wavevectors, with the long-ranged forces of the Born charges. A mode's diffusivity sums its couplings to the others by the heat flux, and we gave that sum's delta function a Gaussian's standard deviation of 2.7 meV, which is four spacings of the lower half of the modes. The modes have Bose–Einstein statistics, and the structure is frozen at every temperature. Anharmonicity, the long free paths of sound waves, any electrons' heat and a film's interfaces are left out.", "known_error": "It failed its check, and can read far too low. For 17 films of silicon nitride, silicon and carbon at room temperature, it gave a median 0.7 of the measured value, and 0.4 to 1.0 for eight in ten. It told them apart no better than one constant does. Hydrogenated silicon came out at a third of the measured value, and a bulk diamond-like carbon at under a tenth. Three carbon films read 0.8 to 1.5 at room temperature, and 0.4 to 0.9 at 100 K.", "cautions": ["Some of these results are doubtful; see the notes after them."], "at_300_k_w_per_m_k": 2.08, "along_x_y_and_z_at_300_k_w_per_m_k": [2.01, 1.91, 2.34], "by_temperature_w_per_m_k": {"100 K": 0.443, "150 K": 0.881, "200 K": 1.33, "250 K": 1.74, "300 K": 2.08, "400 K": 2.6, "500 K": 2.94, "600 K": 3.16}, "notes_on_the_results": {"cautions": ["In this cell, halving or doubling the Gaussian changes the value at 300 K by 11%.", "In this cell, halving or doubling the Gaussian changes the value at 100 K by 35%."]}}, "dielectric_response": {"method": "Perturbation theory in r²SCAN+rVV10 by our DFT code, on a shifted 2×2×2 mesh, with the ions' part from the harmonic modes at Γ. One soft mode can dominate that part in a cell.", "known_error": "These weren't checked against measurements, and defect levels in a quenched cell's gap can inflate them. In 16 cells the electronic constant was a median 7% above that of a method in VASP, and the static one 11%.", "electronic_dielectric_constant": 8.5, "static_dielectric_constant": 12.1, "mean_born_charges_e": {"B": 1.63, "C": -0.75, "H": 0.1, "N": -2.0}}, "run_times": ["r²SCAN+rVV10 relaxation, perturbation theory with a field and Allen–Feldman sums in our DFT code (110 atoms): 341 s on 16 vCPUs (AMD EPYC)."]}